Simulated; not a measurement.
{"formula": "MgCdGe2As4", "space_group": "I-4", "property": "point defect", "of": {"defect": "Ge vacancy", "site": ["Ge", "2d", 0, 0.5, 0.75]}, "method": {"name": "r²SCAN+rVV10 supercell at one k-point, searched from several starting structures in PBEsol, corrected for its size, and set against HSE06's band edges", "program": "VASP 6.6.1, with our DFT code for the band edges and the permittivity, and pydefect 0.10.1 for the correction", "known_error": "This sort of defect wasn't checked systematically, but donors' levels deeper than 0.1 eV were 0.4 eV from measured ones on average, and anion vacancies' 0.6 eV; formation energies were 0.5 eV off for Schottky and Frenkel pairs, nearly all in halides, and a like calculation of neutral oxygen vacancies was 0.8 eV off."}, "notes": ["Charges from +2 to −4 were calculated, in a supercell of 48 atoms whose images lie 10.9 Å apart. There, at one mean-value k-point, away from Γ, VASP relaxed 37 defect structures with PBEsol, and then, with r²SCAN+rVV10, the best at each charge that the defect held. A relaxation stops, often at its first step in the second functional, once it is predicted to gain under 4 meV more in the first or 8 meV in the second, and that gain is counted. One that runs out of steps may have up to 50 meV left. The size correction (after Kumagai and Oba) uses a static permittivity of 13.7 to 13.9 by axis. Of two sites it is on the one that is lowest at a charge of −4, by 0.22 eV in PBEsol. Its other charges were started only there, and on another site its levels may differ."], "caution": "Some of these results are doubtful; see the notes after them.", "values": {"host_band_gap_eV": 1.11, "stable_charges": [2, 0, -2], "further_charges_may_be_stable": true, "transition_levels": [{"charges": "+2/0", "above_valence_band_eV": 0.04, "below_conduction_band_eV": 1.07}, {"charges": "0/-2", "above_valence_band_eV": 1.06, "below_conduction_band_eV": 0.05}], "formation_energy_with_fermi_level_at_valence_band_top_eV": {"+2": 1.74, "+1": 2.02, "0": 1.82, "-1": 2.99, "-2": 3.95, "-3": 5.29, "-4": 6.58}, "formation_energy_with_fermi_level_in_mid_gap_eV": 1.82, "growth_for_these_energies": {"favours_the_defect": "most", "chemical_potentials_from_elements_at_0_K_eV": {"Ge": -0.05}, "in_equilibrium_with": ["the phases into which the crystal would decompose, in its place", "solid GeAs₂ from the Materials Project", "solid GeAs from the Materials Project"]}, "capture_of_a_carrier": {"charge_before": 2, "captures": "electron", "zero_phonon_line_eV": 0.83, "relaxation_energy_eV": 0.45, "mean_phonon_energy_meV": 15, "huang_rhys_factor": 29.7, "classical_barrier_to_nonradiative_capture_eV": 0.08, "emission_peak_if_radiative_eV": 0.39, "emission_width_at_300_K_eV": 0.36}}, "structure": {"cell": {"a": 5.949, "c": 11.142}, "sites": [["Mg", "2a", 0, 0, 0], ["Cd", "2c", 0, 0.5, 0.25], ["Ge", "2b", 0, 0, 0.5], ["Ge", "2d", 0, 0.5, 0.75], ["As", "8g", 0.2232, 0.2532, 0.6232]], "relaxed_in": "r²SCAN+rVV10", "starting_structure": "a calculated one from the Open Quantum Materials Database"}, "ground_state": {"method": "r²SCAN+rVV10", "program": "our DFT code", "energy_above_hull_meV_per_atom": 6, "magnetic_order": "none"}, "notes_on_the_results": {"notes": ["Aligned by the mean electrostatic potential, HSE06's valence-band top lies 0.16 eV below r²SCAN+rVV10's, and its conduction-band bottom 0.18 eV above r²SCAN+rVV10's, whose gap is 0.78 eV with the supercell's settings. Unless it is said below, a deep level stays put while those edges move, so its depth changes by that edge's shift.", "The level (+2/0) takes more than one electron at once (negative U), and there the charge +1 lies 0.24 eV higher. The level (0/−2) takes more than one electron at once, but there the charge −1 lies 0.10 eV higher, so near that a negative U isn't shown.", "At a charge of −2, one As atom nearby moves 1.5 Å towards the site, and then has 3 As at 2.49 to 3.04 Å and 1 Mg at 2.70 Å. At a charge of 0, one As atom nearby moves 2.2 Å, into the empty site, and then has 3 As at 2.46 to 2.49 Å. At a charge of +2, one As atom nearby moves 2.2 Å, into the empty site, and then has 3 As at 2.46 Å.", "At a charge of −4 it or the atoms near it can rearrange, but the best such structure that was found misses being stable by 0.41 eV where it comes nearest: its 4 nearest As (at first 2.43 Å away) move about 0.35 Å inwards.", "These energies put the crystal 6 meV per atom above its competing phases of other formulas, which is within the functional's error, so it is taken as level with them, which narrows the chemical potentials' range or fixes them.", "At a charge of +2 the defect can capture an electron from the conduction-band bottom, which frees 0.83 eV. The atoms then move, by 10.3 amu^½ Å in mass-weighted distance, and give 0.45 eV to phonons, so the emission peaks at 0.39 eV. By the forces that set off that motion, the phonons' mean energy is 15 meV, and so the Huang–Rhys factor is 30. That makes the band 0.19 eV wide at half its height in the cold, and 0.36 eV at 300 K. The two states' parabolas cross 0.08 eV up, which is the classical barrier to capture without light. Any error in HSE06's gap passes into these energies. This capture is at the level (+2/+1), 0.28 eV above the valence-band top and 0.83 eV below the conduction-band bottom. That isn't among the levels above, since the state at a charge of +1 misses being stable by 0.24 eV where it comes nearest. In that state, with one unpaired electron and 48% of the atoms' spin on one Ge and five As, one As atom nearby moves 2.3 Å, into the empty site, and then has 3 As at 2.46 Å. Stiff modes rule the phonons' mean energy, so the Huang–Rhys factor is a lower bound. In our tests in GaN, this method's emission peaks were 0.15 to 0.9 eV too low.", "At a charge of −2 or above, the vacancy's holes can bond the anions around it in many ways. So further starting structures brought those anions together, or moved one towards the empty site. The most promising new structures, if any, were also relaxed in r²SCAN+rVV10, and count where it finds them clearly lower. A still lower one isn't ruled out. That near the valence-band top, and at so high a charge, (+2/0) may not lie in the gap at all, given the error of the correction for the cell's size. That near the conduction-band bottom, and at so high a charge, (0/−2) may not lie in the gap at all, given the error of the correction for the cell's size.", "At a charge of −3, where it isn't stable, the last carriers may be the band's own, which only so small a cell holds near the defect. The size correction reaches 2.5 eV, so the energy at a charge of −3 and −4 is less sure. The level (+2/0) lies inside r²SCAN's own valence band, and would leave the gap if it moved with that edge to HSE06's. The level (0/−2) lies inside r²SCAN's own conduction band, and would leave the gap if it moved with that edge to HSE06's. At a charge of 0 and +2 it has in effect become As on Ge's site beside a vacancy of As. No barrier to that change was calculated, so a plain vacancy may persist, with other levels. Only the nearest neighbours are listed, so longer bonds may be left out.", "The remaining notes are on the crystal's structure and ground state.", "At its size, the gap in r²SCAN+rVV10 is typically 20 to 40% too narrow, by our tests, and can be under half the real one."]}, "run_times": {"this_property": ["Our DFT code, r²SCAN single point, 2 runs (8 atoms): 10 s (4×4×4 k-mesh) and 13 s (200 k-points) on 4 vCPUs.", "Our DFT code, r²SCAN single point with band energies, 3 runs (8 atoms): from 9 s (128 k-points, bands at 3 k-points) to 23 s (128 k-points, bands at 97 k-points) on 4 vCPUs, summing to 45 s.", "Our DFT code, HSE06 single point with band energies (8 atoms, 75 k-points, bands at 2 k-points): 60 s on 16 vCPUs (AMD EPYC).", "Our DFT code, r²SCAN DFPT Γ-point phonons, permittivity and Born charges with their ground state (8 atoms, 200 k-points, further k-points of its own for the field's response): 2.7 min on 16 vCPUs (AMD EPYC).", "pydefect, finite-size charge corrections, 37 runs: 2 to 3 s each on 4 vCPUs, summing to 78 s.", "Its runs, timed or not, include those on the perfect crystal, and any on an element, but not those behind its hull of competing phases."]}}